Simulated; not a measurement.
{"formula": "Bi2TeO6", "space_group": "P2_1/c", "property": "point defect", "of": {"defect": "Sn on Bi's site"}, "method": {"name": "HSE06 supercell at one k-point, with the atoms held where r²SCAN left them after a search in PBEsol, and corrected for its size", "program": "VASP 6.6.1, with our DFT code for the band gap and the permittivities, and pydefect 0.10.1 for the correction"}, "notes": ["Charges from +1 to −1 were calculated, in a supercell of 72 atoms whose images lie 10.9 Å apart. There, at one mean-value k-point, away from Γ, VASP relaxed ten defect structures with PBEsol, and then, with r²SCAN, the best at each charge that the defect held. A relaxation stops, often at its first step in the second functional, once it is predicted to gain under 4 meV more in the first or 8 meV in the second, and that gain is counted. One that runs out of steps may have up to 50 meV left. The size correction (after Kumagai and Oba) uses a static permittivity of 11.3 to 17.4 by axis.", "Only the nearest neighbours are listed, so longer bonds may be left out.", "In such a compound of Bi, HSE06's gap may be too wide as well as too narrow, and the levels' depths err with it.", "The remaining notes are on the crystal's structure and ground state.", "With spin–orbit coupling a gap in r²SCAN is usually too narrow, so it needn't be nearer the real one than the gap without."], "caution": "The crystal's structure or ground state is in some doubt; see the notes after the results.", "values": {"host_band_gap_eV": 4.92, "stable_charges": [1, -1], "further_charges_may_be_stable": true, "transition_levels": [{"charges": "+1/-1", "above_valence_band_eV": 2.48, "below_conduction_band_eV": 2.43}]}, "structure": {"cell": {"a": 5.453, "b": 6.813, "c": 9.426, "beta": 123.48}, "sites": [["Bi", "4e", 0.2901, 0.1055, 0.7693], ["Te", "2a", 0, 0, 0], ["O", "4e", 0.1354, 0.0913, 0.2248], ["O", "4e", 0.2648, 0.7799, 0.0977], ["O", "4e", 0.3117, 0.1455, 0.0067]], "relaxed_in": "r²SCAN", "starting_structure": "a calculated one from the Open Quantum Materials Database"}, "ground_state": {"method": "r²SCAN", "program": "our DFT code", "energy_above_hull_meV_per_atom": 27, "magnetic_order": "none"}, "notes_on_the_results": {"notes": ["VASP then ran HSE06 on three of the defect's structures and on the perfect cell, with the atoms held. Those are the states that were stable in r²SCAN or might become so, and the hybrid hasn't tested any other charge. The valence-band top is the perfect cell's highest level, moved by r²SCAN's step from its k-point to the true top, and the gap of 4.9 eV is HSE06's by our DFT code. These values leave out spin–orbit coupling, which narrows the ground state's gap by 0.40 eV.", "As the Fermi level rises through the gap, the defect's charge goes from +1 to −1. (+1/−1) lies 2.48 eV above the valence-band top and 2.43 eV below the conduction-band bottom. It takes more than one electron at once, but there the charge 0 lies 0.10 eV higher, so near that a negative U isn't shown.", "Counting from the valence-band top, the study from r²SCAN's energies, in the same gap, has (+1/−1) at 2.51 eV.", "At a charge of −1, it has 3 O at 2.19 to 2.27 Å, where Bi had 3 O at 2.18 Å. At a charge of +1, it has 6 O at 2.04 to 2.26 Å, where Bi had 3 O at 2.18 Å, and lies 0.6 Å off the site, and one O atom has moved 1.0 Å towards the defect's site.", "The remaining notes are on the crystal's structure and ground state.", "The crystal's relaxation moved far from the starting structure.", "The crystal lies 27 meV per atom above another structure of this formula, one from our own calculations in space group P2_1/c too but with its atoms arranged differently.", "Another structure of this formula, one from the Materials Project in space group Cmce, lies 19 meV per atom below the crystal.", "Without spin–orbit coupling, a wide gap in r²SCAN of an oxide of Bi is typically within about 10% of the measured edge of absorption."], "on_the_method": {"known_error": "Twenty donors' levels were 0.13 eV from measured ones on average, but the eight deeper than 0.1 eV were 0.3 off and the worst 1.2."}}, "run_times": {"this_property": ["Our DFT code, r²SCAN single point (18 atoms, 36 k-points): 10 s on 4 vCPUs (AMD EPYC).", "Our DFT code, HSE06 single point with band energies (18 atoms, 24 k-points, bands at 3 k-points): 87 s on 16 vCPUs (AMD EPYC).", "Our DFT code, r²SCAN single point with band energies (18 atoms, 72 k-points, bands at 4 k-points): 21 s on 4 vCPUs (AMD EPYC).", "Our DFT code, r²SCAN DFPT Γ-point phonons, permittivity and Born charges with their ground state (18 atoms, 36 k-points, further k-points of its own for the field's response): 46 s on 16 vCPUs (AMD EPYC).", "pydefect, finite-size charge corrections, 11 runs: 2 to 3 s each on 4 vCPUs (AMD EPYC), summing to 25 s.", "Its runs, timed or not, include those on the perfect crystal, and the semilocal search for the defect's structures."]}}